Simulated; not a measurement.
{"formula": "C18H10FeN4", "space_group": "P-1", "property": "Mössbauer parameters", "of": {"nucleus": "57Fe"}, "method": {"name": "r²SCAN+rVV10", "program": "dft", "known_error": "In our tests its isomer shifts missed 37 measured ones by 0.07 mm/s on average, and its splittings were typically a quarter off, but far more in FeSi, FeP and FeSe and where d orbitals are nearly degenerate."}, "notes": ["The parameters are for atoms at rest. Velocities are for the γ ray of 14.41 keV. The splitting has the sign of eQVzz, for the excited level's tabulated quadrupole moment Q of +160 mb (Stone, IAEA, INDC(NDS)-0833, 2021).", "The isomer shift is against α-iron, at room temperature, from the density at the nucleus by a straight line that is fitted to the measured shifts of 37 sites."], "caution": "The crystal's structure or ground state is in some doubt; see the notes after the results.", "values": {"sites": {"Fe": {"isomer_shift_mm_per_s": 0.39, "quadrupole_splitting_mm_per_s": 1.64, "Vzz_1e21_V_per_m2": 9.39, "asymmetry": 0.54, "Vzz_axis": "at 36° to its shortest bond (to C)"}}}, "structure": {"cell": {"a": 8.411, "b": 9.53, "c": 9.693, "alpha": 71.72, "beta": 91.19, "gamma": 74.31}, "sites": [["Fe", "2i", 0.2258, 0.386, 0.3351], ["C", "2i", 0.0126, 0.5002, 0.1978], ["C", "2i", 0.0749, 0.7967, 0.8236], ["C", "2i", 0.077, 0.2337, 0.1571], ["C", "2i", 0.1062, 0.9287, 0.842], ["C", "2i", 0.1109, 0.3742, 0.1546], ["C", "2i", 0.1097, 0.6025, 0.1922], ["C", "2i", 0.1673, 0.3175, 0.5455], ["C", "2i", 0.2177, 0.6924, 0.7992], ["C", "2i", 0.2147, 0.1214, 0.1254], ["C", "2i", 0.2128, 0.8974, 0.3354], ["C", "2i", 0.2562, 0.1868, 0.509], ["C", "2i", 0.2689, 0.4185, 0.5286], ["C", "2i", 0.2678, 0.5415, 0.1504], ["C", "2i", 0.2717, 0.4005, 0.1292], ["C", "2i", 0.2762, 0.9696, 0.2053], ["C", "2i", 0.4116, 0.875, 0.1589], ["C", "2i", 0.4128, 0.2068, 0.4679], ["C", "2i", 0.4207, 0.3501, 0.4808], ["N", "2i", 0.1384, 0.0337, 0.8586], ["N", "2i", 0.1594, 0.8398, 0.4402], ["N", "2i", 0.3381, 0.6105, 0.78], ["N", "2i", 0.4803, 0.1996, 0.8823], ["H", "2i", 0.043, 0.3378, 0.5764], ["H", "2i", 0.0684, 0.7084, 0.2173], ["H", "2i", 0.1126, 0.483, 0.7736], ["H", "2i", 0.2085, 0.0927, 0.5074], ["H", "2i", 0.2353, 0.5292, 0.5453], ["H", "2i", 0.2775, 0.1649, 0.0314], ["H", "2i", 0.3716, 0.5887, 0.1424], ["H", "2i", 0.376, 0.3278, 0.097], ["H", "2i", 0.507, 0.1309, 0.4289], ["H", "2i", 0.4792, 0.5999, 0.5495]], "relaxed_in": "r²SCAN+rVV10", "starting_structure": "a measured one from the Crystallography Open Database"}, "ground_state": {"method": "r²SCAN+rVV10", "program": "dft", "energy_above_hull_meV_per_atom": 375, "magnetic_order": "none"}, "notes_on_the_results": {"notes": ["By Löwdin's projections, Fe's d orbitals hold 6.85 electrons, and dxy + dx²−y² − (dxz + dyz)/2 − dz² is +0.54, with z along the axis of Vzz. These counts move charge from anions to cations, so they compare only between sites with like neighbours, and to about 0.03 electron. A positive imbalance makes Vzz more positive, but uneven p orbitals, which aren't counted, often outweigh it.", "The remaining notes are on the crystal's structure and ground state.", "Its volume ends 8% smaller than in the measured structure from which it began. The calculation leaves out thermal and zero-point expansion.", "In our tests on crystals of molecules, so narrow a gap in r²SCAN+rVV10 was typically 40 to 50% narrower than HSE06's."]}, "run_times": {"this_property": ["r²SCAN+rVV10 single point with electric field gradients (66 atoms, 60 k-points): 50 s on 16 vCPUs (Intel Xeon).", "r²SCAN+rVV10 single point (66 atoms, 60 k-points): 38 s on 16 vCPUs (AMD EPYC).", "Together these used 23 vCPU-minutes."]}}